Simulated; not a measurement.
{"formula": "BaPuO3", "space_group": "Pm-3m", "property": "band gap", "method": {"name": "HSE06, without phonons or spin–orbit coupling", "program": "dft", "known_error": "We have no test on such magnets, and in our tests on four magnetic dioxides of actinides HSE06 missed the measured gap by 0.3 eV on average."}, "notes": ["Whether the gap is direct is judged in the zone of the magnetic cell, which is twice as large as the crystal's primitive cell and folds its bands.", "Spin–orbit coupling, which is left out, splits a partly filled f shell, and may change this gap markedly.", "The remaining notes are on the crystal's structure and ground state.", "A real form can lie above another if it is made at high pressure or temperature. DFT can also misrank two forms, as r²SCAN puts rutile above anatase, and hcp Co above bcc.", "A partly filled 5f shell has several states in r²SCAN, and a calculation can end in one that is up to 0.1 eV per atom above the lowest, with another gap and another ranking of the magnetic orders.", "r²SCAN puts the filled 5f levels of plutonium too high and the empty ones too low, so the real gap may be much wider than r²SCAN's, as it was by 1.5 to 2 eV in our tests of three dioxides.", "r²SCAN can choose the wrong magnetic order, or give one to a crystal that really has none."], "caution": "The crystal's structure or ground state is in some doubt; see the notes after the results.", "values": {"band_gap_eV": 3.48, "gap_type": "indirect", "least_direct_gap_eV": 3.69, "band_gap_with_spin_orbit_eV": null}, "structure": {"cell": {"a": 4.393}, "sites": [["Ba", "1a", 0, 0, 0], ["Pu", "1b", 0.5, 0.5, 0.5], ["O", "3c", 0, 0.5, 0.5]], "relaxed_in": "r²SCAN", "starting_structure": "a calculated one from the Materials Project"}, "ground_state": {"method": "r²SCAN", "program": "dft", "energy_above_hull_meV_per_atom": 46, "band_gap_eV": 1.12, "band_gap_with_spin_orbit_eV": 0.82, "magnetic_order": "antiferromagnetic"}, "notes_on_the_results": {"notes": ["HSE06 with spin–orbit coupling isn't set up here for magnets. The change that the coupling makes in r²SCAN would leave a gap of 3.18 eV, but what it does to this partly filled shell there needn't hold in HSE06.", "The remaining notes are on the crystal's structure and ground state.", "The crystal lies 46 meV per atom above another structure of this formula, a measured one (COD 2107061) in space group Pnma.", "The ground state's moments on plutonium are the spins alone, without the orbital moments that spin–orbit coupling brings. The real moments on plutonium, and their order, may be quite different, or they may vanish."]}, "run_times": {"this_property": ["HSE06 single point, 2 runs (10 atoms, 4×4×4 k-mesh, spin-polarised): 31 to 32 s each on 16 vCPUs (Intel Xeon).", "PBEsol+U single point, 2 runs (10 atoms, 16 k-points, spin-polarised): 2 to 4 s each on 4 vCPUs.", "PBEsol+U search for the lowest filling of the orbitals (10 atoms, 16 k-points, spin-polarised, light settings): 9 s on 4 vCPUs (Intel Xeon 6975P-C).", "Together these used 18 vCPU-minutes."]}}